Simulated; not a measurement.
{"formula": "Sr3OsN3", "space_group": "P6_3/m", "property": "altermagnetism and spin splitting", "method": {"name": "r²SCAN", "program": "dft", "known_error": "Its classing of a given order agreed with a second analysis for all 137 antiferromagnets in our tests, so it is as sure as the calculated order and structure."}, "notes": ["These values belong to the calculated collinear order, which may well not be the real one, and another order would have others.", "In the calculated order, spins are opposed in all of the Os–Os pairs at 5.21 Å and in none at 5.32 Å. The real crystal's pattern can be another.", "The values leave out spin–orbit coupling.", "The remaining notes are on the crystal's structure and ground state.", "The magnetic orders were compared without spin–orbit coupling, which is strong on Os, and can change which is lowest.", "r²SCAN can choose the wrong magnetic order, or give one to a crystal that really has none."], "caution": "The crystal's structure or ground state is in some doubt; see the notes after the results.", "values": {"is_altermagnet": false, "largest_spin_moment_within_a_sphere_μB": 0.55}, "structure": {"cell": {"a": 7.769, "c": 5.315}, "sites": [["Sr", "6h", 0.3569, 0.0966, 0.25], ["Os", "2c", "1/3", "2/3", 0.25], ["N", "6h", 0.1072, 0.6897, 0.25]], "relaxed_in": "r²SCAN", "starting_structure": "a calculated one from the Materials Project"}, "ground_state": {"method": "r²SCAN", "program": "dft", "energy_above_hull_meV_per_atom": 0, "magnetic_order": "antiferromagnetic"}, "notes_on_the_results": {"notes": ["It isn't an altermagnet, since an inversion takes one spin's atoms to the other's, which makes the two spins' bands the same at every k-point. None of the orders that were searched is one.", "The remaining notes are on the crystal's structure and ground state.", "Calculated moments can open a gap as narrow as this crystal's in one that is really a metal, as r²SCAN's do in TaSe₂, though a real gap may also be wider."]}}